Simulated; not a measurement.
{"formula": "BaV6O11", "space_group": "P6_3/mmc", "property": "a calculation that gave no result", "of": "the elastic constants, and the bulk, shear and Young's moduli, in a hybrid", "method": {"name": "small strains in a hybrid, starting from the crystal as relaxed in B3LYP", "program": "dft", "in_general": "The crystal is strained slightly along each independent direction, in the hybrid that relaxed it and its own magnetic order. Each cell's atoms are relaxed on a coarse k-mesh, and r²SCAN's change of stress on a fine one corrects for that, except in a magnetic or correlated insulator, or where a strain nearly closes r²SCAN's gap. The moduli are Hill's means at 0 K. The DFT code relaxes the crystal and each strained cell's atoms, and gives the stresses. Our own scripts combine them and fit the constants."}, "notes": ["Its times may leave out other runs that it had begun."], "structure": {"cell": {"a": 5.874, "c": 13.452}, "sites": [["Ba", "2c", "1/3", "2/3", 0.25], ["V", "2d", "1/3", "2/3", 0.75], ["V", "4e", 0, 0, 0.1469], ["V", "6g", 0.5, 0, 0], ["O", "4f", "1/3", "2/3", 0.5828], ["O", "6h", 0.8508, 0.7016, 0.25], ["O", "12k", 0.1744, 0.3488, 0.0762]], "relaxed_in": "B3LYP", "starting_structure": "a calculated one from the Materials Project"}, "notes_on_the_results": {"notes": ["The electrons did not reach self-consistency."]}, "run_times": {"this_calculation": ["B3LYP relaxation in a fixed cell for the elastic constants, with its SCF unconverged, 4 runs (36 atoms, 24 k-points, spin-polarised): 3.5 to 9.4 min each on 32 vCPUs, summing to 20 min."]}}